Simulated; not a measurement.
{"formula": "BaAuTeF", "space_group": "P4/nmm", "property": "large polarons", "method": {"name": "r²SCAN+rVV10, by Fröhlich's model and Feynman's solution of it, from the band masses, the Born charges and the vibrations at Γ, with the response to a field in r²SCAN", "program": "dft", "known_error": "In our tests on six simple semiconductors and halides, the electrons' coupling lay within 20% of the value that follows from measurements in five (listed by Devreese, arXiv:cond-mat/0004497) and was half of it in CuCl (whose measured phonon we took from memory), and holes, edges of d or f bands and compounds of Pb, Bi or Po weren't tested."}, "notes": ["Spin–orbit coupling is left out. Where an edge is made of the levels of Au or Te, other than s levels, it can change that carrier's mass severalfold, and the other values change with the mass.", "Masses are in electron masses, at the polar phonons' energy from each band edge, and α is the Fröhlich coupling. The model leaves out short-range forces, which can trap a carrier whatever its α.", "The remaining notes are on the crystal's structure and ground state.", "Without spin–orbit coupling, a narrow gap in r²SCAN+rVV10 of a compound of Sb, Te, Hg or Tl can be too wide as well as too narrow."], "caution": "Some of these results are doubtful; see the notes after them.", "structure": {"origin_choice": 2, "cell": {"a": 4.563, "c": 9.161}, "sites": [["Ba", "2c", 0.25, 0.25, 0.3486], ["Au", "2a", 0.75, 0.25, 0], ["Te", "2c", 0.25, 0.25, 0.8128], ["F", "2b", 0.75, 0.25, 0.5]], "relaxed_in": "r²SCAN+rVV10", "starting_structure": "a calculated one from the Alexandria database"}, "values": {"electron_frohlich_coupling": null, "electron_polaron_binding_meV": null, "electron_polaron_mass_m_e": null, "hole_frohlich_coupling": null, "hole_polaron_binding_meV": null, "hole_polaron_mass_m_e": null, "mean_longitudinal_polar_phonon_meV": null}, "ground_state": {"method": "r²SCAN+rVV10", "program": "dft", "energy_above_hull_meV_per_atom": 56, "magnetic_order": "none"}, "notes_on_the_results": {"notes": ["A vibration at Γ is imaginary, at 37i cm⁻¹, so the crystal would distort. That vibration's kinetic energy is 73% Au and 24% Te.", "ε∞ is 7.40. What follows is for the undistorted crystal, and leaves out any vibration that stays imaginary with the long wave's own field. By the others, 1/ε∞ − 1/ε₀, as a mean over directions, is 0.125. The longitudinal polar modes that screen most lie between 3 and 36 meV. One mean stands for them only roughly. Of all this, only ε∞ counts as a value.", "Electrons, at Γ: the conductivity mass is 0.35, and α uses ⟨√m⟩² = 0.42. Summed over the polar modes, α is 3.17, and with a mean phonon of 12 meV the length √(ħ/2mω) is 27.6 Å. The polaron is bound by 39.6 meV, and its mass is 0.85. With the band's anisotropy, the coupling is taken to add to the polaron's mass as α = 3.83 would in a round band. By direction and band, the masses run from about 0.25 to 1.9 or more, so one mass stands for them only roughly. None of these numbers for the electrons counts as a value, since the crystal would distort.", "Holes, at Γ: the conductivity mass is 0.66, and α uses ⟨√m⟩² = 0.78, over 2 bands. Summed over the polar modes, α is 4.27, and with a mean phonon of 12 meV the length √(ħ/2mω) is 19.9 Å. The polaron is bound by 56.4 meV, and its mass is 6.0. With the band's anisotropy, the coupling is taken to add to the polaron's mass as α = 6.40 would in a round band. The bands' mixing, which is left out, would make the polaron heavier. By direction and band, the masses run from about 0.19 to 27 or more, so one mass stands for them only roughly. The polaron's mass is unsure, since at so strong a coupling it rises steeply with any error in α, and the carrier may trap itself. None of these numbers for the holes counts as a value, since the crystal would distort.", "With so narrow a calculated gap, ε∞ and a light band's mass can be far off, and the polarons' values with them."]}, "run_times": {"this_property": ["r²SCAN+rVV10 finite-difference Γ-point phonons with their ground state, 2 runs (8 atoms): 40 s (128 k-points) and 2.6 min (486 k-points) on 16 vCPUs (Intel Xeon).", "r²SCAN DFPT permittivity and Born charges with their ground state (8 atoms, 128 k-points, 432-point k-mesh for the density and further k-points of its own for the field's response): 40 s on 16 vCPUs (AMD EPYC).", "r²SCAN+rVV10 single point with band energies (8 atoms, 128 k-points, bands at 49 k-points): 16 s on 4 vCPUs (Intel Xeon).", "Together these used 63 vCPU-minutes."]}}